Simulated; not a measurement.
{"formula": "Y5Sn4", "space_group": "Pnma", "property": "Mössbauer parameters", "of": {"nucleus": "119Sn"}, "method": {"name": "r²SCAN", "program": "dft", "known_error": "In our tests its isomer shifts missed 27 measured ones by 0.12 mm/s on average, and its splittings were typically a quarter off, and too large for tin(II)."}, "notes": ["The parameters are for atoms at rest. Velocities are for the γ ray of 23.87 keV. The splitting has the sign of eQVzz, for the excited level's tabulated quadrupole moment Q of −132 mb (Stone, IAEA, INDC(NDS)-0833, 2021). A site's number counts its element's sites in the structure's order.", "The isomer shift is against CaSnO₃ or SnO₂, from the density at the nucleus by a straight line that is fitted to the measured shifts of 27 sites. How well it ranks similar crystals hasn't been tested.", "Spin–orbit coupling is left out, which can move the gradients at and beside Sn. In our tests it moved some heavy elements' by next to nothing, and Bi's in Bi₂Se₃ by over half.", "Where the asymmetry is near 1, the signs and Vzz's axis say little."], "structure": {"cell": {"a": 8.094, "b": 15.51, "c": 8.15}, "sites": [["Y", "4c", 0.2141, 0.25, 0.0032], ["Y", "8d", 0.0371, 0.1011, 0.6761], ["Y", "8d", 0.1185, 0.6194, 0.84], ["Sn", "4c", 0.0802, 0.25, 0.3788], ["Sn", "4c", 0.3447, 0.25, 0.6444], ["Sn", "8d", 0.2212, 0.0435, 0.0304]], "relaxed_in": "r²SCAN", "starting_structure": "a calculated one from the Materials Project"}, "values": {"sites": {"Sn1": {"isomer_shift_mm_per_s": 1.81, "quadrupole_splitting_mm_per_s": -1.13, "Vzz_1e21_V_per_m2": 13.7, "asymmetry": 0.12, "Vzz_axis": "towards a neighbouring Sn"}, "Sn2": {"isomer_shift_mm_per_s": 1.81, "quadrupole_splitting_mm_per_s": -1.29, "Vzz_1e21_V_per_m2": 15.4, "asymmetry": 0.19, "Vzz_axis": "towards a neighbouring Sn"}, "Sn3": {"isomer_shift_mm_per_s": 1.84, "quadrupole_splitting_mm_per_s": 0.73, "Vzz_1e21_V_per_m2": 7.66, "asymmetry": 0.99}}, "mean_isomer_shift_mm_per_s": 1.83}, "ground_state": {"method": "r²SCAN", "program": "dft", "energy_above_hull_meV_per_atom": 0, "magnetic_order": "none"}, "notes_on_the_results": {"notes": ["At Sn3 the asymmetry is so near 1 that the quadrupole splitting and Vzz have no sign.", "By Löwdin's projections, Sn1's valence shell holds 1.35 s and 3.23 p electrons, of which the p orbital along the axis of Vzz holds 0.94 electrons, and the two across it 1.14 each on average; Sn2's valence shell holds 1.36 s and 3.24 p electrons, of which the p orbital along the axis of Vzz holds 0.92 electrons, and the two across it 1.16 each on average; Sn3's valence shell holds 1.39 s and 3.34 p electrons, of which the p orbital along the axis of Vzz holds 1.15 electrons, and the two across it 1.09 each on average. These counts move charge from anions to cations, so they compare only between sites with like neighbours, and to about 0.03 electron. In our tests such counts followed large changes of a gradient, but not always those of about 10%. In a few test crystals an s electron was worth about +3.6 mm/s of shift, and a p electron −0.4."]}, "run_times": {"this_property": ["r²SCAN single point with electric field gradients, 2 runs (36 atoms): 32 s (75 k-points) and 46 s (100 k-points) on 16 vCPUs (AMD EPYC).", "r²SCAN single point (36 atoms, 100 k-points): 82 s on 16 vCPUs (AMD EPYC).", "Together these used 43 vCPU-minutes."]}}